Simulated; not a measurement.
{"formula": "NdDy2In3Se6", "space_group": "C2/m", "property": "relaxed structure and formation energy", "method": {"name": "r²SCAN+rVV10", "program": "our DFT code"}, "notes": ["A learned potential took the relaxation's first steps, and DFT finished it. No distortion of lower symmetry was looked for, except any that an order of spins or orbitals brings, so the crystal may be unstable against one.", "The hull is built from a list of measured and predicted phases of these elements, in the same method. Most of those were relaxed by a learned potential and then loosely by DFT, which in a few left the potential's cell as it was.", "A label such as In1 counts that element's sites, in the structure's order.", "Our list of phases has no other structure of this formula, so none was compared.", "Nd and Dy are calculated as trivalent, with their 4f electrons held in the core, so those moments and levels are left out. Their PAW files are pslibrary's, regenerated with an added f projector that was set by agreement with VASP.", "Holding 4f in the core leaves false steps in formation energy from one lanthanide to the next. The energy above the hull mostly cancels these steps. A frozen 4f shell overstates the lanthanides' contraction. In our r²SCAN tests against measured cells, insulators' volumes were typically 2% too large with Pr or Nd and 1 to 2% too small with Dy to Tm, against 0.5% too large with Y, La or Lu."], "caution": "Some of these results are doubtful; see the notes after them.", "values": {"formation_energy_eV_per_atom": -1.491, "energy_above_hull_meV_per_atom": 55, "band_gap_eV": 0.77, "gap_is_direct": false, "least_direct_gap_eV": 1.32, "density_g_per_cm3": 6.25, "volume_Å3_per_atom": 28.49, "magnetic_order_without_4f_moments": "none", "dimensions_of_bonding": 3, "is_polar": false, "nearest_neighbours_Å": {"Dy–Se": 2.86, "Nd–Se": 2.94, "In–Se": 3.21}, "neighbours": {"Nd": "6 Se (2 at 2.94 and 4 at 2.95 Å) [NdSe₆ octahedron]", "Dy": "6 Se (2 at 2.86 and 4 at 2.87 Å) [DySe₆ octahedron]", "In1": "6 Se (2 at 3.22 and 4 at 3.28 Å) [InSe₆ octahedron, angles 78 to 102°]", "In2": "6 Se (2 at 3.21, 2 at 3.27 and 2 at 3.28 Å) [InSe₆ octahedron, angles 78 to 103°]", "Se1": "2 Dy at 2.86 Å, 1 Nd at 2.94 Å and 3 In (1 at 3.22 and 2 at 3.28 Å)", "Se2": "2 Dy at 2.87 Å, 1 Nd at 2.95 Å and 3 In (1 at 3.21, 1 at 3.27 and 1 at 3.28 Å)"}, "lowest_mixture_of_other_formulas": [{"formula": "NdDySe3", "space_group": "Cmcm", "share_of_atoms": 0.417, "formation_energy_eV_per_atom": -2.216, "structure_is_by_analogy": true}, {"formula": "InSe", "space_group": "R3m", "share_of_atoms": 0.25, "formation_energy_eV_per_atom": -0.654, "structure_is_from": "the Materials Project"}, {"formula": "Dy2Se3", "space_group": "Pnma", "share_of_atoms": 0.208, "formation_energy_eV_per_atom": -2.2, "structure_is_from": "the Materials Project"}, {"formula": "In", "share_of_atoms": 0.125}], "energy_above_that_mixture_meV_per_atom": 55}, "structure": {"cell": {"a": 7.178, "b": 12.425, "c": 8.031, "beta": 107.3}, "sites": [["Nd", "2a", 0, 0, 0], ["Dy", "4g", 0, 0.3333, 0], ["In", "2d", 0, 0.5, 0.5], ["In", "4h", 0, 0.165, 0.5], ["Se", "4i", 0.2726, 0, 0.7898], ["Se", "8j", 0.2422, 0.1713, 0.2131]], "relaxed_in": "r²SCAN+rVV10", "before_relaxation": {"source": "a calculated one from the Alexandria database", "space_group": "C2/m", "cell": {"a": 7.27, "b": 12.587, "c": 8.107, "beta": 107.38}, "sites": [["Nd", "2a", 0, 0, 0], ["Dy", "4g", 0, 0.3333, 0], ["In", "2d", 0, 0.5, 0.5], ["In", "4h", 0, 0.1653, 0.5], ["Se", "4i", 0.2722, 0, 0.791], ["Se", "8j", 0.2414, 0.171, 0.2113]]}}, "notes_on_the_results": {"notes": ["Through its 6 Se, Nd shares edges with 6 Dy and 6 In, and corners with 6 In. Through its 6 Se, Dy shares edges with 3 Nd, 3 Dy and 6 In, and corners with 6 In. Through its 6 Se, each In shares edges with 2 Nd, 4 Dy and 6 In, and corners with 2 Nd and 4 Dy.", "The formation energy is relative to double hcp Nd, hcp Dy (taken without spin, though weak 5d moments would lower that metal by about 20 meV per atom in r²SCAN with 4f frozen), fcc In and trigonal Se.", "No moments survive from a start with parallel spins.", "The band gap is indirect, from the zone-boundary point k = (0, 0, 0.5) to the zone-boundary point k = (0.5, 0.5, −0.5). The least direct gap lies at the zone-boundary point k = (0, 0, 0.5). Here k is in the reciprocal axes of the conventional cell.", "At its size, the gap in r²SCAN+rVV10 is typically 20 to 40% too narrow, by our tests, and can be under half the real one."], "on_the_method": {"known_error": "On compounds with a large volume per atom in our tests, it missed measured formation enthalpies by 0.06 eV per atom and volumes by 1.7% on average. Its competing phases and elements may have used any of our builds. Put on one zero, their energies agreed within 0.13 meV per atom in nine of ten, but about one magnetic run in fifty ended in another state."}}, "run_times": {"relaxation_and_ground_state": ["The learned potential PET-OMat, first guess at the structure, which DFT may not use (12 atoms): 8 s on 4 vCPUs (Intel Xeon).", "Our DFT code, r²SCAN+rVV10 single point (12 atoms, 30 k-points, spin-polarised): 15 s on 4 vCPUs (AMD EPYC).", "Our DFT code, r²SCAN+rVV10 relaxation, 2 runs (12 atoms): 7 s (108 k-points, 2 steps) and 11 s (63 k-points, 5 steps) on 16 vCPUs (AMD EPYC).", "Our DFT code, r²SCAN+rVV10 single point with band energies, 3 runs (12 atoms, 84 k-points): from 5 s (bands at 15 k-points) to 13 s (bands at 136 k-points) on 16 vCPUs (AMD EPYC), summing to 27 s.", "Together these used 14 vCPU-minutes."]}}